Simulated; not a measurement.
{"formula": "LiYF4", "space_group": "I4_1/a", "property": "electronic permittivity and Born charges", "method": {"name": "HSE06 perturbation theory, with the ions held, on the structure from r²SCAN", "program": "dft", "known_error": "In our tests of HSE06 on 19 crystals without moments, the electronic permittivity was typically 2% from the measured one, and at worst 35% too low."}, "notes": ["The indices and the reflectance, at normal incidence, hold well below the gap and above the vibrations, and the polarisability is by Clausius and Mossotti's relation. A single permittivity is a mean over directions, and the single index and the reflectance follow from the mean electronic permittivity. The principal indices are listed lowest first, and the birefringence is their spread.", "Tensors have x along a and y in the plane of a and b, and a Born tensor is that of the atom at its site's listed position, with a row for each direction of the field.", "The structure's stability wasn't tested in HSE06.", "The remaining notes are on the crystal's structure and ground state.", "The gap of a halide in r²SCAN is typically 25 to 35% too narrow, by our tests."], "caution": "The crystal's structure or ground state is in some doubt; see the notes after the results.", "values": {"electronic_permittivity": 2.18, "refractive_index": 1.48, "principal_refractive_indices": [1.466, 1.466, 1.493], "birefringence": 0.027, "reflectance_below_the_gap": 0.037, "electronic_polarisability_Å3_per_formula_unit": 4.8, "electronic_permittivity_tensor": [[2.15, 0, 0], [0, 2.15, 0], [0, 0, 2.23]], "born_charges_e": [{"site": "Li", "mean": 1.1, "tensor": [[1.16, 0.01, 0], [-0.01, 1.16, 0], [0, 0, 0.98]]}, {"site": "Y", "mean": 3.55, "tensor": [[3.4, -0.01, 0], [0.01, 3.4, 0], [0, 0, 3.84]]}, {"site": "F", "mean": -1.16, "tensor": [[-1.24, -0.14, -0.35], [-0.15, -1.04, 0.14], [-0.32, 0.12, -1.21]]}]}, "measured": ["Measured: refractive index 1.4 (tetragonal, at 1000 nm, average over directions).", "Measured: refractive index 1.448 (at 1053 nm).", "Measured: refractive index 1.46 (tetragonal, single crystal, average index)."], "structure": {"origin_choice": 2, "cell": {"a": 5.158, "c": 10.73}, "sites": [["Li", "4a", 0, 0.25, 0.125], ["Y", "4b", 0, 0.25, 0.625], ["F", "16f", 0.1638, 0.0305, 0.794]], "relaxed_in": "r²SCAN", "starting_structure": "a calculated one from the Materials Project"}, "ground_state": {"method": "r²SCAN", "program": "dft", "energy_above_hull_meV_per_atom": 0, "magnetic_order": "none"}, "notes_on_the_results": {"notes": ["The remaining notes are on the crystal's structure and ground state.", "The crystal's relaxation began in space group C2/c with 12 atoms in the primitive cell, and ended within 0.03 Å of the higher symmetry of space group I4_1/a.", "Learned potentials relaxed some other structures of this formula and put them higher, and DFT didn't calculate them, so one may still be lower."]}, "run_times": {"this_property": ["HSE06 single point (12 atoms, 16 k-points): 7 s on 16 vCPUs (AMD EPYC).", "HSE06 DFPT permittivity and Born charges with their ground state (12 atoms, 16 k-points, further k-points of its own for the field's response): 25 s on 16 vCPUs (AMD EPYC).", "Together these used 8.5 vCPU-minutes."]}}